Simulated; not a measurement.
{"formula": "Ag6Zn5In", "space_group": "Cmmm", "property": "optical response and colour of a metal", "method": {"name": "r²SCAN", "program": "dft", "known_error": "In our tests on 21 metals, its reflectance near 633 nm missed the measured one by 4 percentage points in the median, but by 19 to 28 in copper, TiN and AuAl₂, and in an earlier test by 38 in VN."}, "notes": ["The spectrum is that of independent particles, without local fields or spin–orbit coupling. The free electrons' damping isn't calculated, but taken as 0.1 eV. The transitions between bands are smeared by 0.1 eV, and their lifetimes, which would smooth peaks and dips, are left out.", "A reflectance is a flat surface's at normal incidence, and the colour is that of its mirror reflection in daylight. They and ε are means over polarisations. The film is free-standing and has that mean ε, and the sunlight is AM1.5G. The sphere is far smaller than the wavelength, and a value for a range is a mean over photon energy.", "r²SCAN puts the filled d bands of Ag too high, so any transitions from them begin too low, in a true metal by some tenths of an eV.", "The lowest plasmon is taken as the first energy at which ε₁ rises through zero with an ε₂ under 2, or under 5 if that zero is sharp. The strongest peak of energy loss can lie far higher. Over 8 eV ε₁ often grazes zero, so the plasmon can be many eV wide, and another zero could have counted. Its energy hasn't been tested against measurement."], "values": {"unscreened_plasma_energy_of_free_electrons_eV": 8.31, "least_unscreened_plasma_energy_over_polarisations_eV": 7.91, "polarisation_of_plasmon_and_onset": "none, as they are those of the mean ε", "lowest_plasmon_eV": 10.04, "interband_onset_eV": null, "reflectance_percent": {"450 nm": 68, "550 nm": 70, "633 nm": 73, "650 nm": 74}, "permittivity_at_633_nm": {"ε1": -16, "ε2": 16}, "interband_ε2": {"0.5 eV": 55, "0.75 eV": 20, "1 eV": 8.2, "1.25 eV": 6.0, "1.5 eV": 13, "2 eV": 14, "3 eV": 8.8, "5 eV": 2.8}, "plasmonic_quality_−ε1/ε2_at_633_nm": 1.0, "colour_CIELAB": {"L*": 87, "a*": 1, "b*": 2, "C*": 3}, "sunlight_absorbed_by_an_opaque_piece_percent": 20, "daylight_through_a_10_nm_film_percent": 25, "width_of_hyperbolic_range_eV": 0.0, "absorption_of_a_small_sphere_in_water_um2_per_um3": {"400 to 700 nm": 15, "700 to 1350 nm": 2.6}, "mean_interband_ε2_from_800_to_2500_nm": 16}, "structure": {"cell": {"a": 4.268, "b": 12.853, "c": 7.11}, "sites": [["Ag", "4k", 0, 0, 0.229], ["Ag", "8n", 0, 0.3293, 0.2439], ["Zn", "2b", 0.5, 0, 0], ["Zn", "4i", 0, 0.1683, 0], ["Zn", "4j", 0, 0.1686, 0.5], ["In", "2c", 0.5, 0, 0.5]], "relaxed_in": "r²SCAN", "starting_structure": "a calculated one from the Alexandria database"}, "ground_state": {"method": "r²SCAN", "program": "dft", "energy_above_hull_meV_per_atom": 38, "magnetic_order": "none"}, "notes_on_the_results": {"notes": ["The free electrons' plasma energy is 8.31 eV (8.6 along a, 8.4 along b and 7.9 along c). With the transitions between bands, the lowest plasmon lies at 10.04 eV, where the mean ε₁ rises through zero and ε₂, with the free electrons' part, is 1.6.", "Up to 8 eV, the mean ε₂ of the transitions between bands has a local peak of 16 at 1.8 eV. It is already over 1 at 0.3 eV, the lowest energy that is looked at, so no onset is given. A clear window, in which it stays under 1 just above the plasmon, is looked for only where the plasmon lies under 5 eV.", "Between 0.5 and 5 eV, a small sphere of it in water absorbs with its most prominent peak at 4.81 eV, where its cross-section for each volume is 176 μm² per μm³ and ε is −3.1 + 2.4i for the polarisation that absorbs most. The sphere's plasmon needs ε₁ near −3.5 and a small ε₂."]}, "run_times": {"this_property": ["r²SCAN single point with independent-particle optics (12 atoms, 288 k-points, 144-point k-mesh for the optics, 155 bands, k·p interpolation between the k-points): 3.0 min on 4 vCPUs (AMD EPYC)."]}}